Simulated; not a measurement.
{"formula": "La2YP3", "space_group": "I4/mmm", "property": "plasma frequency and Fermi velocity", "method": {"name": "r²SCAN+rVV10", "program": "The DFT code and BoltzTraP2 26.3.1", "known_error": "In our tests on 28 metals, its plasma frequencies missed the measured ones by 13% in the median and were mostly too high, most of all in the magnets Fe and FeSn, at 1.7 and 2.6 times the measured."}, "notes": ["BoltzTraP2 interpolated the bands from 2208 irreducible k-points. The sums over the Fermi surface are at 300 K, without spin–orbit coupling. The plasma frequency is Drude's, unscreened. All electrons are taken to have one mean free path λ, which isn't calculated. Correlations that make electrons heavier are left out."], "caution": "Some of these results are doubtful; see the notes after them.", "structure": {"cell": {"a": 4.201, "c": 17.76}, "sites": [["La", "4e", 0, 0, 0.3351], ["Y", "2a", 0, 0, 0], ["P", "2b", 0, 0, 0.5], ["P", "4e", 0, 0, 0.1623]], "relaxed_in": "r²SCAN+rVV10", "starting_structure": "a calculated one from the Alexandria database"}, "values": {"plasma_frequency_eV": 0.65, "rms_fermi_velocity_1e5_m_per_s": 3.36, "resistivity_times_mean_free_path_1e-16_ohm_m2": 428, "lowest_plasma_frequency_eV": 0.64, "highest_plasma_frequency_eV": 0.66, "resistivity_times_mean_free_path_along_best_axis_1e-16_ohm_m2": 406, "resistivity_times_mean_free_path_along_worst_axis_1e-16_ohm_m2": 441}, "ground_state": {"method": "r²SCAN+rVV10", "program": "dft", "energy_above_hull_meV_per_atom": 36, "magnetic_order": "none"}, "notes_on_the_results": {"notes": ["The plasma frequency is 0.64 eV in the ab plane and 0.66 along c, with a root mean square of 0.65. On their own k-mesh, these sums have 0.037 states per eV and atom at the Fermi level.", "The resistivity times λ is 441 × 10⁻¹⁶ Ω m² in the ab plane and 406 along c, with a harmonic mean of 428.", "In this method it has few carriers, whose number rests on a slight overlap of the bands, so these figures are only rough.", "The remaining notes are on the crystal's structure and ground state.", "The ground state's bands, in r²SCAN+rVV10, touch or overlap only slightly, and that functional can close a real gap."]}, "run_times": {"this_property": ["r²SCAN+rVV10 single point with band energies (6 atoms, 400 k-points, bands at 60 k-points): 20 s on 4 vCPUs (Intel Xeon).", "r²SCAN+rVV10 single point with band energies, 8 runs (6 atoms, 400 k-points): from 7 s (bands at 320 k-points) to 26 s (bands at 2,208 k-points) on 16 vCPUs, summing to 1.8 min.", "BoltzTraP2, band interpolation and Boltzmann transport, 5 runs (6 atoms, 7 bands): from 4 s (157 irreducible k-points) to 39 s (2,208 irreducible k-points) on 4 vCPUs (AMD EPYC), summing to 63 s.", "Together these used 34 vCPU-minutes."]}}